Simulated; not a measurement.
{"formula": "MgCd2ZnSe4", "space_group": "I-4", "property": "electric field gradients and quadrupole couplings", "method": {"name": "r²SCAN+rVV10", "program": "dft", "known_error": "In our tests on 74 crystals, 83 quadrupole couplings of various elements lay typically 10% from the measured ones, and within 25% four times in five, though small ones can be far off."}, "notes": ["The gradients are for atoms at rest. Vzz is the tensor's principal value of largest size. A coupling is the size of eQVzz/h, for the isotope's tabulated quadrupole moment Q (Stone, IAEA, INDC(NDS)-0833, 2021). A site's number counts its element's sites in the structure's order.", "The remaining notes are on the crystal's structure and ground state.", "The gap in r²SCAN+rVV10 is typically 20 to 30% too narrow, by our tests."], "structure": {"cell": {"a": 5.947, "c": 11.84}, "sites": [["Mg", "2a", 0, 0, 0], ["Cd", "2b", 0, 0, 0.5], ["Cd", "2c", 0, 0.5, 0.25], ["Zn", "2d", 0, 0.5, 0.75], ["Se", "8g", 0.2298, 0.258, 0.8716]], "relaxed_in": "r²SCAN+rVV10", "starting_structure": "a calculated one from the Open Quantum Materials Database"}, "values": {"sites": {"Mg": {"Vzz_1e21_V_per_m2": -0.23, "asymmetry": 0.0, "isotope": "25Mg", "quadrupole_coupling_size_MHz": 1.11, "highest_NQR_line_MHz": 0.334}, "Cd1": {"Vzz_1e21_V_per_m2": -0.048, "asymmetry": 0.0}, "Cd2": {"Vzz_1e21_V_per_m2": 2.44, "asymmetry": 0.0}, "Zn": {"Vzz_1e21_V_per_m2": -0.23, "asymmetry": 0.0, "Vzz_axis": "along c", "isotope": "67Zn", "quadrupole_coupling_size_MHz": 0.676, "highest_NQR_line_MHz": 0.203}, "Se": {"Vzz_1e21_V_per_m2": -7.52, "asymmetry": 0.28}}}, "ground_state": {"method": "r²SCAN+rVV10", "program": "dft", "energy_above_hull_meV_per_atom": 12, "magnetic_order": "none"}, "run_times": {"this_property": ["r²SCAN+rVV10 single point with electric field gradients (8 atoms, 200 k-points): 14 s on 4 vCPUs (AMD EPYC)."]}}